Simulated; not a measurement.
{"formula": "Rb4OTe", "space_group": "Cmcm", "property": "relaxed structure and formation energy", "method": {"name": "r²SCAN+rVV10", "program": "dft"}, "notes": ["A learned potential took the relaxation's first steps, and DFT finished it. No distortion of lower symmetry was looked for, except any that an order of spins or orbitals brings, so the crystal may be unstable against one.", "The values with spin–orbit coupling rest on a further run, with no atom moved. All the others leave it out.", "The hull is built from a list of measured and predicted phases of these elements, in the same method. Most of those were relaxed by a learned potential and then loosely by DFT, which in a few left the potential's cell as it was.", "A label such as Rb1 counts that element's sites, in the structure's order.", "The formation energy is relative to bcc Rb, O₂ molecules and trigonal Te.", "Our list of phases has no other structure of this formula, so none was compared.", "The gap in r²SCAN+rVV10 is typically 20 to 30% too narrow, by our tests."], "values": {"formation_energy_eV_per_atom": -1.173, "energy_above_hull_meV_per_atom": 19, "cohesive_energy_eV_per_atom": 2.62, "band_gap_eV": 1.41, "gap_is_direct": false, "least_direct_gap_eV": 1.44, "density_g_per_cm3": 3.85, "volume_Å3_per_atom": 34.91, "magnetic_order": "none", "formation_energy_with_spin_orbit_eV_per_atom": -1.171, "band_gap_with_spin_orbit_eV": 1.41, "least_direct_gap_with_spin_orbit_eV": 1.44, "dimensions_of_bonding": 3, "is_polar": false, "nearest_neighbours_Å": {"Rb–O": 2.54, "Rb–Te": 3.69}, "neighbours": {"Rb1": "2 O at 2.78 Å (180° apart), 8 Rb (2 at 3.60, 4 at 3.77 and 2 at 3.91 Å) and 4 Te at 4.15 Å [RbO₂Te₄ octahedron, uneven bonds, angles 86 to 94°]", "Rb2": "2 O at 2.89 Å (161° apart), 4 Rb at 3.77 Å and 3 Te (1 at 3.80 and 2 at 3.99 Å)", "Rb3": "1 O at 2.54 Å, 7 Rb at 3.60 to 4.04 Å and 3 Te (2 at 3.69 and 1 at 4.00 Å)", "O": "6 Rb (2 at 2.54, 2 at 2.78 and 2 at 2.89 Å) [ORb₆ octahedron, uneven bonds, angles 83 to 100°]", "Te": "13 Rb at 3.69 to 4.15 Å"}, "lowest_mixture_of_other_formulas": [{"formula": "Rb6OTe2", "space_group": "P-3m1", "share_of_atoms": 0.75, "formation_energy_eV_per_atom": -1.215, "structure_is_from": "Alexandria"}, {"formula": "Rb2O", "space_group": "Fm-3m", "share_of_atoms": 0.25, "formation_energy_eV_per_atom": -1.123, "structure_is_from": "the Materials Project"}], "energy_above_that_mixture_meV_per_atom": 19}, "structure": {"cell": {"a": 5.694, "b": 18.806, "c": 7.825}, "sites": [["Rb", "4a", 0, 0, 0], ["Rb", "4c", 0, 0.4202, 0.25], ["Rb", "8f", 0, 0.1915, 0.501], ["O", "4c", 0, 0.8952, 0.25], ["Te", "4c", 0, 0.6225, 0.25]], "relaxed_in": "r²SCAN+rVV10", "before_relaxation": {"source": "a calculated one from the Alexandria database", "space_group": "Cmcm", "cell": {"a": 5.849, "b": 19.614, "c": 8.012}, "sites": [["Rb", "4a", 0, 0, 0], ["Rb", "4c", 0, 0.4217, 0.25], ["Rb", "8f", 0, 0.1867, 0.5062], ["O", "4c", 0, 0.9, 0.25], ["Te", "4c", 0, 0.626, 0.25]]}}, "notes_on_the_results": {"notes": ["The relaxed crystal is itself among the listed phases, one from Alexandria.", "No moments survive from a start with parallel spins.", "The band gap is indirect, from the zone-boundary point k = (0, 1, 0) to Γ. The least direct gap lies at Γ. Here k is in the reciprocal axes of the conventional cell."], "on_the_method": {"known_error": "On compounds with a large volume per atom in our tests, it missed measured formation enthalpies by 0.06 eV per atom and volumes by 1.7% on average. Its competing phases and elements may have used any of our builds. Put on one zero, their energies agreed within 0.13 meV per atom in nine of ten, but about one magnetic run in fifty ended in another state."}}, "run_times": {"relaxation_and_ground_state": ["The learned potential PET-MAD, first guess at the structure, which DFT may not use (12 atoms): 12 s on 4 vCPUs (Intel Xeon).", "r²SCAN+rVV10 single point, 3 runs (12 atoms): from 21 s (24 k-points) to 46 s (24 k-points, spin-polarised) on 4 vCPUs (Intel Xeon), summing to 1.9 min.", "r²SCAN+rVV10 relaxation (12 atoms, 24 k-points, 6 steps): 52 s on 4 vCPUs (Intel Xeon).", "r²SCAN+rVV10 single point with band energies (12 atoms, 24 k-points, bands at 49 k-points): 8 s on 16 vCPUs (AMD EPYC).", "r²SCAN+rVV10 single point with band energies (12 atoms, 24 k-points, bands at 8 k-points): 23 s on 4 vCPUs (Intel Xeon).", "r²SCAN+rVV10+SOC single point with band energies (12 atoms, 24 k-points, bands at 11 k-points): 8 s on 16 vCPUs (AMD EPYC).", "Together these used 17 vCPU-minutes."]}}